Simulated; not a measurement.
{"formula": "Tl2PbBr4", "space_group": "Pbam", "property": "electric field gradients and quadrupole couplings", "method": {"name": "r²SCAN+rVV10", "program": "dft", "known_error": "In our tests on 74 crystals, 83 quadrupole couplings of various elements lay typically 10% from the measured ones, and within 25% four times in five, though small ones can be far off."}, "notes": ["The gradients are for atoms at rest. Vzz is the tensor's principal value of largest size. A coupling is the size of eQVzz/h, for the isotope's tabulated quadrupole moment Q (Stone, IAEA, INDC(NDS)-0833, 2021). A site's number counts its element's sites in the structure's order.", "Spin–orbit coupling is left out, which can move the gradients at and beside Tl and Pb. In our tests it moved some heavy elements' by next to nothing, and Bi's in Bi₂Se₃ by over half.", "We haven't compared a gradient at Tl and Pb with measurement, so the known error doesn't cover it.", "The remaining notes are on the crystal's structure and ground state.", "Without spin–orbit coupling, the gap in r²SCAN+rVV10 of a halide of Tl or Pb is typically about 10% too narrow.", "With spin–orbit coupling a gap in r²SCAN+rVV10 is usually too narrow, so it needn't be nearer the real one than the gap without."], "caution": "Some of these results are doubtful; see the notes after them.", "values": {"sites": {"Tl": {"Vzz_1e21_V_per_m2": 6.43, "asymmetry": 0.57}, "Pb": {"Vzz_1e21_V_per_m2": 8.2, "asymmetry": 0.96}, "Br1": {"Vzz_1e21_V_per_m2": -7.48, "asymmetry": 0.13, "Vzz_axis": "at 87° to its shortest bond (to Pb)", "isotope": "79Br", "quadrupole_coupling_size_MHz": 55.8, "highest_NQR_line_MHz": 28.0}, "Br2": {"Vzz_1e21_V_per_m2": 2.78, "asymmetry": 0.18, "Vzz_axis": "towards a neighbouring Pb", "isotope": "79Br", "quadrupole_coupling_size_MHz": 20.7, "highest_NQR_line_MHz": 10.4}}}, "structure": {"cell": {"a": 8.361, "b": 13.059, "c": 4.563}, "sites": [["Tl", "4g", 0.089, 0.3193, 0], ["Pb", "2b", 0, 0, 0.5], ["Br", "4g", 0.2265, 0.0582, 0], ["Br", "4h", 0.1349, 0.7878, 0.5]], "relaxed_in": "r²SCAN+rVV10", "starting_structure": "a guess, made by putting other elements into another crystal's structure, and relaxing or resizing it with learned potentials"}, "ground_state": {"method": "r²SCAN+rVV10", "program": "dft", "energy_above_hull_meV_per_atom": 27, "magnetic_order": "none"}, "notes_on_the_results": {"notes": ["By Löwdin's projections, Br1's p orbital along the axis of Vzz holds 1.85 electrons, and the two across it 1.77 each on average; Br2's p orbital along the axis of Vzz holds 1.77 electrons, and the two across it 1.79 each on average. These counts move charge from anions to cations, so they compare only between sites with like neighbours, and to about 0.03 electron. In our tests an imbalance of under 0.2 electron followed the gradient poorly.", "Where the asymmetry is near 1, Vzz's sign and axis say little."]}, "run_times": {"this_property": ["r²SCAN+rVV10 single point with electric field gradients (14 atoms, 72 k-points): 48 s on 4 vCPUs (Intel Xeon).", "r²SCAN+rVV10 single point (14 atoms, 72 k-points): 57 s on 4 vCPUs (Intel Xeon).", "Together these used 7.0 vCPU-minutes."]}}